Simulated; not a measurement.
{"formula": "Pb3In2Cl8", "space_group": "C2/m", "property": "electric field gradients and quadrupole couplings", "method": {"name": "r²SCAN+rVV10", "program": "dft", "known_error": "In our tests on 74 crystals, 83 quadrupole couplings of various elements lay typically 10% from the measured ones, and within 25% four times in five, though small ones can be far off."}, "notes": ["The gradients are for atoms at rest. Vzz is the tensor's principal value of largest size. A coupling is the size of eQVzz/h, for the isotope's tabulated quadrupole moment Q (Stone, IAEA, INDC(NDS)-0833, 2021). A site's number counts its element's sites in the structure's order.", "Spin–orbit coupling is left out, which can move the gradients at and beside Pb and In. In our tests it moved some heavy elements' by next to nothing, and Bi's in Bi₂Se₃ by over half.", "We haven't compared a gradient at Pb1 and Pb2 with measurement, so the known error doesn't cover it.", "The remaining notes are on the crystal's structure and ground state.", "Without spin–orbit coupling, the gap in r²SCAN+rVV10 of a halide of Tl or Pb is typically about 10% too narrow.", "With spin–orbit coupling a gap in r²SCAN+rVV10 is usually too narrow, so it needn't be nearer the real one than the gap without."], "caution": "Some of these results are doubtful; see the notes after them.", "structure": {"cell": {"a": 14.33, "b": 8.518, "c": 7.27, "beta": 89.73}, "sites": [["Pb", "2a", 0, 0, 0], ["Pb", "4h", 0, 0.2576, 0.5], ["In", "4i", 0.2802, 0, 0.9965], ["Cl", "4i", 0.1117, 0, 0.3327], ["Cl", "4i", 0.385, 0, 0.6462], ["Cl", "8j", 0.1111, 0.2431, 0.8296]], "relaxed_in": "r²SCAN+rVV10", "starting_structure": "a calculated one from the Alexandria database"}, "values": {"sites": {"Pb1": {"Vzz_1e21_V_per_m2": 4.98, "asymmetry": 0.29}, "Pb2": {"Vzz_1e21_V_per_m2": 5.43, "asymmetry": 0.31}, "In": {"Vzz_1e21_V_per_m2": -0.76, "asymmetry": 0.45, "isotope": "115In", "quadrupole_coupling_size_MHz": 14.1, "highest_NQR_line_MHz": 2.32}, "Cl1": {"Vzz_1e21_V_per_m2": -0.62, "asymmetry": 0.91, "Vzz_axis": "at 49° to its shortest bond (to Pb)", "isotope": "35Cl", "quadrupole_coupling_size_MHz": 1.23, "highest_NQR_line_MHz": 0.697}, "Cl2": {"Vzz_1e21_V_per_m2": -7.09, "asymmetry": 0.43, "Vzz_axis": "at 82° to its shortest bond (to Pb)", "isotope": "35Cl", "quadrupole_coupling_size_MHz": 14.0, "highest_NQR_line_MHz": 7.22}, "Cl3": {"Vzz_1e21_V_per_m2": -6.05, "asymmetry": 0.42, "Vzz_axis": "at 80° to its shortest bond (to Pb)", "isotope": "35Cl", "quadrupole_coupling_size_MHz": 12.0, "highest_NQR_line_MHz": 6.15}}}, "ground_state": {"method": "r²SCAN+rVV10", "program": "dft", "energy_above_hull_meV_per_atom": 100, "magnetic_order": "none"}, "notes_on_the_results": {"notes": ["By Löwdin's projections, Cl1's p orbital along the axis of Vzz holds 1.83 electrons, and the two across it 1.81 each on average; Cl2's p orbital along the axis of Vzz holds 1.93 electrons, and the two across it 1.77 each on average; Cl3's p orbital along the axis of Vzz holds 1.91 electrons, and the two across it 1.77 each on average. These counts move charge from anions to cations, so they compare only between sites with like neighbours, and to about 0.03 electron. In our tests an imbalance of under 0.2 electron followed the gradient poorly.", "Where the asymmetry is near 1, Vzz's sign and axis say little."]}, "run_times": {"this_property": ["r²SCAN+rVV10 single point with electric field gradients (13 atoms, 90 k-points): 11 s on 16 vCPUs (Intel Xeon).", "r²SCAN+rVV10 single point (13 atoms, 90 k-points): 18 s on 16 vCPUs (Intel Xeon).", "Together these used 7.7 vCPU-minutes."]}}